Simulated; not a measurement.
{"series": "Dopants on 1.56% of the Sb sites of AlSb (2.7×10²⁰ cm⁻³)", "what_changes": "the dopant", "about": "These values are gathered from the members' own records, and the series may have further members that aren't given here. A pair of members is compared in the methods that have both. The methods disagree on it if two put it in opposite orders, each by more than any stated margin, and it's otherwise too close to tell if one is within that margin. Signs are counted likewise. A percentage is null where the mean size is within the margin. Agreement between methods doesn't show that they're right.", "quantities": [{"quantity": "free electrons for each dopant, with holes negative", "methods_and_checks": ["Plane-wave PAW calculations in VASP 6.6.1 (our patched build) of ordered supercells with the undoped lattice, on r²SCAN's structures (with rVV10 in a layered host), with no spin–orbit coupling. Our own script unfolds their bands onto the host's."], "members": [{"member": "C", "r²SCAN": -1.0, "TASK": -1.0, "LAK": -1.0}, {"member": "O", "note": "It lowers its site's symmetry to the point group 3m. In r²SCAN, TASK and LAK it has a moment. In r²SCAN, TASK and LAK other states lie between the host's edges, so the cell's own gap is narrower.", "r²SCAN": 0.0, "TASK": 0.0, "LAK": 0.0}, {"member": "Si", "r²SCAN": -1.0, "TASK": -1.0, "LAK": -1.0}, {"member": "S", "note": "In r²SCAN, TASK and LAK its carriers are neither clearly free nor clearly bound. In r²SCAN, TASK and LAK a band edge isn't well defined."}, {"member": "Ge", "r²SCAN": -1.0, "TASK": -1.0, "LAK": -1.0}, {"member": "Se", "note": "In r²SCAN, TASK and LAK its carriers are neither clearly free nor clearly bound. In r²SCAN, TASK and LAK a band edge isn't well defined."}, {"member": "Te", "r²SCAN": 1.0, "TASK": 1.0, "LAK": 1.0}], "agreement": {"margin": 0.15, "all methods": {"on_each_member's_sign": {"agree": 4, "disagree": 0, "too_close_to_tell": 1}, "on_each_pair's_order": {"agree": 7, "disagree": 0, "too_close_to_tell": 3}}, "TASK against r²SCAN": {"on_each_member's_sign": {"agree": 4, "disagree": 0, "too_close_to_tell": 1}, "on_each_pair's_order": {"agree": 7, "disagree": 0, "too_close_to_tell": 3}, "mean_difference": 0.0, "mean_absolute_difference_as_percent_of_the_mean_size": 0.0, "mean_absolute_difference_in_changes_between_members_as_percent_of_their_mean_size": 0.0}, "LAK against r²SCAN": {"on_each_member's_sign": {"agree": 4, "disagree": 0, "too_close_to_tell": 1}, "on_each_pair's_order": {"agree": 7, "disagree": 0, "too_close_to_tell": 3}, "mean_difference": 0.0, "mean_absolute_difference_as_percent_of_the_mean_size": 0.0, "mean_absolute_difference_in_changes_between_members_as_percent_of_their_mean_size": 0.0}}}, {"quantity": "the change in the gap between the host's band edges, at the undoped lattice, in eV", "methods_and_checks": ["Plane-wave PAW calculations in VASP 6.6.1 (our patched build) of ordered supercells with the undoped lattice, on r²SCAN's structures (with rVV10 in a layered host), with no spin–orbit coupling. Our own script unfolds their bands onto the host's. None of these functionals has the carriers' dynamical screening, which narrows a real doped crystal's gap, and only the hybrid has part of their exchange. The gap's narrowing by carriers missed our check: for Si in β-Ga₂O₃ and Zn in GaAs, HSE06 gave only about 12% of that inferred from measurements, and the meta-GGAs about 5%. For 11 isovalent dopants in tetrahedral hosts and In₂O₃, HSE06's change of gap, with the lattice free, always had the measured sign, and a median error of 0.02 eV, or 18% (15 to 34% in the meta-GGAs). It missed our check on the differences between one host's dopants. The array's shape matters. For 147 dopants in two shapes of cell, scaled to one concentration, r²SCAN's change of gap differed by a median of 0.012 eV (28% of it), and for one in ten by over 0.04 eV, or more than its own size. The edges are the host's own, at Γ and at 0.88 of the way from Γ to X, and each is the mean of any states that the dopant splits, at one k-point of the cell. Its own states, a split-off one or another valley may lie further into the gap."], "members": [{"member": "C", "r²SCAN": -0.037, "TASK": -0.035, "LAK": -0.044}, {"member": "O", "note": "It lowers its site's symmetry to the point group 3m. In r²SCAN, TASK and LAK it has a moment. In r²SCAN, TASK and LAK other states lie between the host's edges, so the cell's own gap is narrower.", "r²SCAN": 0.018, "TASK": 0.018, "LAK": 0.032}, {"member": "Si", "r²SCAN": -0.019, "TASK": -0.026, "LAK": -0.017}, {"member": "S", "note": "In r²SCAN, TASK and LAK its carriers are neither clearly free nor clearly bound. In r²SCAN, TASK and LAK a band edge isn't well defined."}, {"member": "Ge", "r²SCAN": -0.022, "TASK": -0.028, "LAK": -0.023}, {"member": "Se", "note": "In r²SCAN, TASK and LAK its carriers are neither clearly free nor clearly bound. In r²SCAN, TASK and LAK a band edge isn't well defined."}, {"member": "Te", "r²SCAN": -0.009, "TASK": -0.026, "LAK": -0.008}], "agreement": {"margin": 0.01, "all methods": {"on_each_member's_sign": {"agree": 4, "disagree": 0, "too_close_to_tell": 1}, "on_each_pair's_order": {"agree": 4, "disagree": 0, "too_close_to_tell": 6}}, "TASK against r²SCAN": {"on_each_member's_sign": {"agree": 4, "disagree": 0, "too_close_to_tell": 1}, "on_each_pair's_order": {"agree": 4, "disagree": 0, "too_close_to_tell": 6}, "mean_difference": -0.0056, "mean_absolute_difference_as_percent_of_the_mean_size": 30.5, "mean_absolute_difference_in_changes_between_members_as_percent_of_their_mean_size": 36.6}, "LAK against r²SCAN": {"on_each_member's_sign": {"agree": 4, "disagree": 0, "too_close_to_tell": 1}, "on_each_pair's_order": {"agree": 8, "disagree": 0, "too_close_to_tell": 2}, "mean_difference": 0.0018, "mean_absolute_difference_as_percent_of_the_mean_size": 23.8, "mean_absolute_difference_in_changes_between_members_as_percent_of_their_mean_size": 36.6}}}, {"quantity": "the change in the gap once the lattice is free, in eV", "methods_and_checks": ["Plane-wave PAW calculations in VASP 6.6.1 (our patched build) of ordered supercells with the undoped lattice, on r²SCAN's structures (with rVV10 in a layered host), with no spin–orbit coupling. Our own script unfolds their bands onto the host's. None of these functionals has the carriers' dynamical screening, which narrows a real doped crystal's gap, and only the hybrid has part of their exchange. The gap's narrowing by carriers missed our check: for Si in β-Ga₂O₃ and Zn in GaAs, HSE06 gave only about 12% of that inferred from measurements, and the meta-GGAs about 5%. For 11 isovalent dopants in tetrahedral hosts and In₂O₃, HSE06's change of gap, with the lattice free, always had the measured sign, and a median error of 0.02 eV, or 18% (15 to 34% in the meta-GGAs). It missed our check on the differences between one host's dopants. The array's shape matters. For 147 dopants in two shapes of cell, scaled to one concentration, r²SCAN's change of gap differed by a median of 0.012 eV (28% of it), and for one in ten by over 0.04 eV, or more than its own size. The edges are the host's own, at Γ and at 0.88 of the way from Γ to X, and each is the mean of any states that the dopant splits, at one k-point of the cell. Its own states, a split-off one or another valley may lie further into the gap. To that is added the undoped host's change of gap, in r²SCAN, under the strain that would free the doped cell."], "members": [{"member": "C", "r²SCAN": -0.056, "TASK": -0.054, "LAK": -0.062}, {"member": "O", "note": "It lowers its site's symmetry to the point group 3m. In r²SCAN, TASK and LAK it has a moment. In r²SCAN, TASK and LAK other states lie between the host's edges, so the cell's own gap is narrower.", "r²SCAN": 0.005, "TASK": 0.005, "LAK": 0.018}, {"member": "Si", "r²SCAN": -0.024, "TASK": -0.031, "LAK": -0.023}, {"member": "S", "note": "In r²SCAN, TASK and LAK its carriers are neither clearly free nor clearly bound. In r²SCAN, TASK and LAK a band edge isn't well defined."}, {"member": "Ge", "r²SCAN": -0.026, "TASK": -0.032, "LAK": -0.027}, {"member": "Se", "note": "In r²SCAN, TASK and LAK its carriers are neither clearly free nor clearly bound. In r²SCAN, TASK and LAK a band edge isn't well defined."}, {"member": "Te", "r²SCAN": -0.009, "TASK": -0.026, "LAK": -0.008}], "agreement": {"margin": 0.01, "all methods": {"on_each_member's_sign": {"agree": 3, "disagree": 0, "too_close_to_tell": 2}, "on_each_pair's_order": {"agree": 7, "disagree": 0, "too_close_to_tell": 3}}, "TASK against r²SCAN": {"on_each_member's_sign": {"agree": 3, "disagree": 0, "too_close_to_tell": 2}, "on_each_pair's_order": {"agree": 7, "disagree": 0, "too_close_to_tell": 3}, "mean_difference": -0.0056, "mean_absolute_difference_as_percent_of_the_mean_size": 26.7, "mean_absolute_difference_in_changes_between_members_as_percent_of_their_mean_size": 32.4}, "LAK against r²SCAN": {"on_each_member's_sign": {"agree": 3, "disagree": 0, "too_close_to_tell": 2}, "on_each_pair's_order": {"agree": 9, "disagree": 0, "too_close_to_tell": 1}, "mean_difference": 0.0016, "mean_absolute_difference_as_percent_of_the_mean_size": 18.3, "mean_absolute_difference_in_changes_between_members_as_percent_of_their_mean_size": 28.8}}}, {"quantity": "the Fermi level's depth into the valence band, in eV", "methods_and_checks": ["Plane-wave PAW calculations in VASP 6.6.1 (our patched build) of ordered supercells with the undoped lattice, on r²SCAN's structures (with rVV10 in a layered host), with no spin–orbit coupling. Our own script unfolds their bands onto the host's. The rise of the absorption edge, or of the Fermi level over the valence edge, missed our check: for 10 donors in oxides and GaN, HSE06's was always above the measured one, by a median of 0.24 eV, or 82%, and the meta-GGAs' by 0.23 to 0.29 eV. It had the right order in 39 of the 41 pairs of one lab's samples that differ by over 0.05 eV. Between two shapes of cell, for 120 donors and acceptors in r²SCAN, the dopant's effect on the Fermi level differed by a median of 0.006 eV (2% of its depth), and for one in ten by over 0.04 eV (9%). Its effect on the mass differed by under 4% of the mass for nine in ten."], "members": [{"member": "C", "r²SCAN": 0.101, "TASK": 0.105, "LAK": 0.105}, {"member": "Si", "r²SCAN": 0.109, "TASK": 0.113, "LAK": 0.113}, {"member": "Ge", "r²SCAN": 0.109, "TASK": 0.113, "LAK": 0.113}], "agreement": {"margin": 0.03, "all methods": {"on_each_member's_sign": {"agree": 3, "disagree": 0}, "on_each_pair's_order": {"agree": 0, "disagree": 0, "too_close_to_tell": 3}}, "TASK against r²SCAN": {"on_each_member's_sign": {"agree": 3, "disagree": 0}, "on_each_pair's_order": {"agree": 0, "disagree": 0, "too_close_to_tell": 3}, "mean_difference": 0.004, "mean_absolute_difference_as_percent_of_the_mean_size": 3.8, "mean_absolute_difference_in_changes_between_members_as_percent_of_their_mean_size": null}, "LAK against r²SCAN": {"on_each_member's_sign": {"agree": 3, "disagree": 0}, "on_each_pair's_order": {"agree": 0, "disagree": 0, "too_close_to_tell": 3}, "mean_difference": 0.004, "mean_absolute_difference_as_percent_of_the_mean_size": 3.8, "mean_absolute_difference_in_changes_between_members_as_percent_of_their_mean_size": null}}}, {"quantity": "the holes' optical mass, in free electron masses", "methods_and_checks": ["Plane-wave PAW calculations in VASP 6.6.1 (our patched build) of ordered supercells with the undoped lattice, on r²SCAN's structures (with rVV10 in a layered host), with no spin–orbit coupling. Our own script unfolds their bands onto the host's. The masses missed our check against measured plasma energies: for 10 pairs of host and dopant, HSE06's median error was 32%, and the meta-GGAs' 19 to 34%. In HSE06, Mo in In₂O₃ got no mass, and counts as a miss. P in Ge was within 1%, Sn in In₂O₃ about 10% too light, C in GaAs 45% too heavy, and Nb in SrTiO₃ 65% too light. Two labs' masses for Al in ZnO themselves differ by a factor of 1.8. Between two shapes of cell, for 120 donors and acceptors in r²SCAN, the dopant's effect on the Fermi level differed by a median of 0.006 eV (2% of its depth), and for one in ten by over 0.04 eV (9%). Its effect on the mass differed by under 4% of the mass for nine in ten."], "members": [{"member": "C", "r²SCAN": 0.399, "TASK": 0.394, "LAK": 0.405}, {"member": "Si", "r²SCAN": 0.395, "TASK": 0.39, "LAK": 0.4}, {"member": "Ge", "r²SCAN": 0.396, "TASK": 0.392, "LAK": 0.402}], "agreement": {"margin": 0.03, "all methods": {"on_each_member's_sign": {"agree": 3, "disagree": 0}, "on_each_pair's_order": {"agree": 0, "disagree": 0, "too_close_to_tell": 3}}, "TASK against r²SCAN": {"on_each_member's_sign": {"agree": 3, "disagree": 0}, "on_each_pair's_order": {"agree": 0, "disagree": 0, "too_close_to_tell": 3}, "mean_difference": -0.00467, "mean_absolute_difference_as_percent_of_the_mean_size": 1.2, "mean_absolute_difference_in_changes_between_members_as_percent_of_their_mean_size": null}, "LAK against r²SCAN": {"on_each_member's_sign": {"agree": 3, "disagree": 0}, "on_each_pair's_order": {"agree": 0, "disagree": 0, "too_close_to_tell": 3}, "mean_difference": 0.00567, "mean_absolute_difference_as_percent_of_the_mean_size": 1.4, "mean_absolute_difference_in_changes_between_members_as_percent_of_their_mean_size": null}}}, {"quantity": "the holes' optical mass over that of the undoped host's rigid bands with as many, less one, in %", "methods_and_checks": ["Plane-wave PAW calculations in VASP 6.6.1 (our patched build) of ordered supercells with the undoped lattice, on r²SCAN's structures (with rVV10 in a layered host), with no spin–orbit coupling. Our own script unfolds their bands onto the host's. Between two shapes of cell, for 120 donors and acceptors in r²SCAN, the dopant's effect on the Fermi level differed by a median of 0.006 eV (2% of its depth), and for one in ten by over 0.04 eV (9%). Its effect on the mass differed by under 4% of the mass for nine in ten."], "members": [{"member": "C", "r²SCAN": 2.0, "TASK": 2.0, "LAK": 2.0}, {"member": "Si", "r²SCAN": 1.0, "TASK": 1.0, "LAK": 1.0}, {"member": "Ge", "r²SCAN": 2.0, "TASK": 2.0, "LAK": 2.0}], "agreement": {"margin": 8.0, "all methods": {"on_each_member's_sign": {"agree": 0, "disagree": 0, "too_close_to_tell": 3}, "on_each_pair's_order": {"agree": 0, "disagree": 0, "too_close_to_tell": 3}}, "TASK against r²SCAN": {"on_each_member's_sign": {"agree": 0, "disagree": 0, "too_close_to_tell": 3}, "on_each_pair's_order": {"agree": 0, "disagree": 0, "too_close_to_tell": 3}, "mean_difference": 0.0, "mean_absolute_difference_as_percent_of_the_mean_size": null, "mean_absolute_difference_in_changes_between_members_as_percent_of_their_mean_size": null}, "LAK against r²SCAN": {"on_each_member's_sign": {"agree": 0, "disagree": 0, "too_close_to_tell": 3}, "on_each_pair's_order": {"agree": 0, "disagree": 0, "too_close_to_tell": 3}, "mean_difference": 0.0, "mean_absolute_difference_as_percent_of_the_mean_size": null, "mean_absolute_difference_in_changes_between_members_as_percent_of_their_mean_size": null}}}, {"quantity": "the lattice's mean linear strain over the dopants' density, in Å³", "methods_and_checks": ["r²SCAN in VASP 6.6.1 (our patched build): the stress of an ordered supercell, relaxed at the undoped lattice, over the host's stiffness. Against measured lattices, for 17 dopants in Si, Ge, diamond, GaAs, GaSb and two oxides, the median error in the strain over the dopants' density was 0.25 Å³, or 9%, with every sign right, which passed our check. In those oxides, Nb's in SrTiO₃ was 1% too large, and Sn's in In₂O₃ 37% too small. It has no layered host."], "members": [{"member": "C", "r²SCAN": -16.76}, {"member": "O", "note": "It lowers its site's symmetry to the point group 3m. In r²SCAN, TASK and LAK it has a moment. In r²SCAN, TASK and LAK other states lie between the host's edges, so the cell's own gap is narrower.", "r²SCAN": -12.22}, {"member": "Si", "r²SCAN": -4.69}, {"member": "S", "note": "In r²SCAN, TASK and LAK its carriers are neither clearly free nor clearly bound. In r²SCAN, TASK and LAK a band edge isn't well defined.", "r²SCAN": -5.66}, {"member": "Ge", "r²SCAN": -4.13}, {"member": "Se", "note": "In r²SCAN, TASK and LAK its carriers are neither clearly free nor clearly bound. In r²SCAN, TASK and LAK a band edge isn't well defined.", "r²SCAN": -3.32}, {"member": "Te", "r²SCAN": -0.24}]}, {"quantity": "the scattering potential for holes, in eV Å³", "methods_and_checks": ["Plane-wave PAW calculations in VASP 6.6.1 (our patched build) of ordered supercells with the undoped lattice, on r²SCAN's structures (with rVV10 in a layered host), with no spin–orbit coupling. Our own script unfolds their bands onto the host's. The array folds host states near the valence edge onto each other, and the dopant's self-consistent potential mixes them. The scattering potential is the root-mean-square matrix element between those that first become nearly level, about 0.16 eV from the edge and 0.44 Å⁻¹ apart, times the cell's volume. Where a second band is nearly level at the same wavevector, the mean includes the element with it too, which may be zero by symmetry. In the Born approximation the rate of scattering between them goes as its square. It isn't a mobility, and says nothing of scattering between other states. It's left out where the dopant mixes them strongly with further levels. It hasn't been checked against measurements."], "members": [{"member": "C", "r²SCAN": 13.0, "TASK": 12.0, "LAK": 13.0}, {"member": "Si", "r²SCAN": 33.0, "TASK": 35.0, "LAK": 31.0}, {"member": "Ge", "r²SCAN": 40.0, "TASK": 42.0, "LAK": 40.0}], "agreement": {"margin": 10.0, "all methods": {"on_each_member's_sign": {"agree": 3, "disagree": 0}, "on_each_pair's_order": {"agree": 2, "disagree": 0, "too_close_to_tell": 1}}, "TASK against r²SCAN": {"on_each_member's_sign": {"agree": 3, "disagree": 0}, "on_each_pair's_order": {"agree": 2, "disagree": 0, "too_close_to_tell": 1}, "mean_difference": 1.0, "mean_absolute_difference_as_percent_of_the_mean_size": 5.8, "mean_absolute_difference_in_changes_between_members_as_percent_of_their_mean_size": 11.1}, "LAK against r²SCAN": {"on_each_member's_sign": {"agree": 3, "disagree": 0}, "on_each_pair's_order": {"agree": 2, "disagree": 0, "too_close_to_tell": 1}, "mean_difference": -0.667, "mean_absolute_difference_as_percent_of_the_mean_size": 2.3, "mean_absolute_difference_in_changes_between_members_as_percent_of_their_mean_size": 7.4}}}, {"quantity": "the scattering potential for electrons, in eV Å³", "methods_and_checks": ["Plane-wave PAW calculations in VASP 6.6.1 (our patched build) of ordered supercells with the undoped lattice, on r²SCAN's structures (with rVV10 in a layered host), with no spin–orbit coupling. Our own script unfolds their bands onto the host's. The array folds host states near the conduction edge onto each other, and the dopant's self-consistent potential mixes them. The scattering potential is the root-mean-square matrix element between those that first become nearly level, about 0.02 eV from the edge and 1.02 Å⁻¹ apart, times the cell's volume. Where a second band is nearly level at the same wavevector, the mean includes the element with it too, which may be zero by symmetry. In the Born approximation the rate of scattering between them goes as its square. It isn't a mobility, and says nothing of scattering between other states. It's left out where the dopant mixes them strongly with further levels. It hasn't been checked against measurements."], "members": [{"member": "O", "note": "It lowers its site's symmetry to the point group 3m. In r²SCAN, TASK and LAK it has a moment. In r²SCAN, TASK and LAK other states lie between the host's edges, so the cell's own gap is narrower.", "r²SCAN": 100.0, "TASK": 130.0, "LAK": 100.0}, {"member": "Te", "r²SCAN": 110.0, "TASK": 110.0}], "agreement": {"margin": 10.0, "all methods": {"on_each_member's_sign": {"agree": 2, "disagree": 0}, "on_each_pair's_order": {"agree": 0, "disagree": 0, "too_close_to_tell": 1}}, "TASK against r²SCAN": {"on_each_member's_sign": {"agree": 2, "disagree": 0}, "on_each_pair's_order": {"agree": 0, "disagree": 0, "too_close_to_tell": 1}, "mean_difference": 15.0, "mean_absolute_difference_as_percent_of_the_mean_size": 14.3, "mean_absolute_difference_in_changes_between_members_as_percent_of_their_mean_size": null}}}]}